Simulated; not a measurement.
{"material": "amorphous Lu₀.₈Al₀.₂O₁.₅ on GaN", "family": "amorphous insulators on GaN and silicon carbide", "design": {"channel": "GaN", "host": "Lu", "guest": "Al", "share": 0.2, "nitrogen": 0}, "what": "one periodic stack of amorphous Lu₀.₈Al₀.₂O₁.₅ and GaN(0001), with two interfaces", "formula": "Al9Ga120Lu35H18N120O75", "method": "Quenched from the melt with the learned potential PET-MAD, and partly relaxed in r²SCAN with the channel's inner planes held. The barriers use this stack's line-up, HSE06 edges for the channel, and dielectric-dependent PBE0 edges for the vibrating glass. The channel is two mirrored halves, whose backs are capped with hydrogen and face each other across a gap.", "check_against_measurements": {"summary": "Barriers for holes were compared with 18 photoemission values from three groups, mostly of simple oxides on GaN. A change of insulator within one group's values was 0.63 eV off, against 1.03 eV for predicting no change, but among the metal oxides alone it was hardly better than predicting no change. Barriers for electrons failed the same check (1.6 eV off, no better than no change), and oxynitrides, the interface's own dipole and the other properties are unchecked.", "properties": {"barrier for holes": {"bar": "missed, with an error in a change of 0.63 eV, where 0.5 was allowed and predicting no change gives 1.03", "least_change_taken_as_resolved": "0.65 eV"}}, "failed": {"barrier for electrons": "an error in a change of 1.63 eV, against a bar of 0.50 and 1.60 for predicting no change"}}, "known_limit": "Against 12 measured cases on GaN and SiC, ten of this method's conduction edges were within about 0.8 eV, as often high as low. MgO's was about 3 eV too low, and that of an oxide of Al and Ti 1.5 eV too high. So a change in the barrier for electrons between insulators was no better than predicting none.", "caveats": ["By our own rule, a cell is partly crystallised if its cations' strongest Bragg peak is over half a perfect crystal's. Glassy ones have 0.15 to 0.4 of it, and some lie between.", "The hybrid's gaps of these glasses can miss those of real films by about 2 eV either way. Silica's is 9.9 eV against a measured 8.9 (Afanas'ev and Stesmans, 2000), and MgO's barriers on GaN are 2.3 eV for holes and 0.1 for electrons, against a measured 1.2 and 2.8 (Supardan and colleagues, 2019)."], "quench_ps": 13.8, "partly_crystallised": false, "strongest_bragg_peak_of_the_cations": 0.282, "barriers_ev": {"electrons": 1.39, "holes": 1.182}, "r2scan_gap_at_one_k_point_ev": 2.365, "largest_force_left_ev_angstrom": 1.053, "structure_from_learned_potential": {"lattice_angstrom": [[9.567, 5.524, 0.0], [-9.567, 5.524, 0.0], [0.0, 0.0, 45.264]], "sites_fractional": [["Ga", 0.0048, 0.512, 0.6198], ["Ga", 0.1684, 0.8503, 0.6211], ["Ga", 0.9993, 0.0072, 0.6192], ["Ga", 0.1664, 0.3464, 0.6222], ["Ga", 0.3332, 0.6732, 0.6196], ["Ga", 0.3303, 0.1735, 0.6214], ["Ga", 0.4994, 0.5058, 0.6201], ["Ga", 0.6603, 0.8344, 0.6174], ["Ga", 0.4951, 0.004, 0.6154], ["Ga", 0.6621, 0.3377, 0.6208], ["Ga", 0.8363, 0.6751, 0.6197], ["Ga", 0.8298, 0.1726, 0.619], ["N", 0.1687, 0.68, 0.6066], ["N", 0.3302, 0.0107, 0.6046], ["N", 0.1659, 0.178, 0.6071], ["N", 0.3332, 0.5071, 0.6059], ["N", 0.496, 0.8359, 0.6037], ["N", 0.4972, 0.337, 0.6062], ["N", 0.667, 0.6705, 0.6056], ["N", 0.8303, 0.0046, 0.606], ["N", 0.6647, 0.1733, 0.6052], ["N", 0.8328, 0.5034, 0.6067], ["N", 0.9998, 0.8416, 0.6051], ["N", 0.9993, 0.3408, 0.6065], ["Ga", 0.1673, 0.669, 0.5628], ["Ga", 0.3316, 0.0012, 0.5619], ["Ga", 0.1673, 0.1688, 0.5632], ["Ga", 0.3333, 0.5005, 0.5627], ["Ga", 0.4991, 0.8327, 0.5613], ["Ga", 0.4994, 0.3331, 0.5629], ["Ga", 0.6667, 0.6664, 0.5624], ["Ga", 0.8334, 0.0006, 0.5624], ["Ga", 0.667, 0.1683, 0.562], ["Ga", 0.8331, 0.5, 0.5629], ["Ga", 0.0001, 0.8342, 0.5624], ["Ga", 0.0008, 0.3345, 0.5628], ["N", 0.0, 0.5, 0.5484], ["N", 0.1667, 0.8333, 0.5484], ["N", 0.0, 0.0, 0.5484], ["N", 0.1667, 0.3333, 0.5484], ["N", 0.3333, 0.6667, 0.5484], ["N", 0.3333, 0.1667, 0.5484], ["N", 0.5, 0.5, 0.5484], ["N", 0.6667, 0.8333, 0.5484], ["N", 0.5, 0.0, 0.5484], ["N", 0.6667, 0.3333, 0.5484], ["N", 0.8333, 0.6667, 0.5484], ["N", 0.8333, 0.1667, 0.5484], ["Ga", 0.0, 0.5, 0.5051], ["Ga", 0.1667, 0.8333, 0.5051], ["Ga", 0.0, 0.0, 0.5051], ["Ga", 0.1667, 0.3333, 0.5051], ["Ga", 0.3333, 0.6667, 0.5051], ["Ga", 0.3333, 0.1667, 0.5051], ["Ga", 0.5, 0.5, 0.5051], ["Ga", 0.6667, 0.8333, 0.5051], ["Ga", 0.5, 0.0, 0.5051], ["Ga", 0.6667, 0.3333, 0.5051], ["Ga", 0.8333, 0.6667, 0.5051], ["Ga", 0.8333, 0.1667, 0.5051], ["N", 0.1667, 0.6667, 0.491], ["N", 0.3333, 1.0, 0.491], ["N", 0.1667, 0.1667, 0.491], ["N", 0.3333, 0.5, 0.491], ["N", 0.5, 0.8333, 0.491], ["N", 0.5, 0.3333, 0.491], ["N", 0.6667, 0.6667, 0.491], ["N", 0.8333, 1.0, 0.491], ["N", 0.6667, 0.1667, 0.491], ["N", 0.8333, 0.5, 0.491], ["N", 0.0, 0.8333, 0.491], ["N", 1.0, 0.3333, 0.491], ["Ga", 0.1667, 0.6667, 0.4477], ["Ga", 0.3333, 1.0, 0.4477], ["Ga", 0.1667, 0.1667, 0.4477], ["Ga", 0.3333, 0.5, 0.4477], ["Ga", 0.5, 0.8333, 0.4477], ["Ga", 0.5, 0.3333, 0.4477], ["Ga", 0.6667, 0.6667, 0.4477], ["Ga", 0.8333, 1.0, 0.4477], ["Ga", 0.6667, 0.1667, 0.4477], ["Ga", 0.8333, 0.5, 0.4477], ["Ga", 0.0, 0.8333, 0.4477], ["Ga", 1.0, 0.3333, 0.4477], ["N", 0.0, 0.5, 0.4336], ["N", 0.1667, 0.8333, 0.4336], ["N", 0.0, 0.0, 0.4336], ["N", 0.1667, 0.3333, 0.4336], ["N", 0.3333, 0.6667, 0.4336], ["N", 0.3333, 0.1667, 0.4336], ["N", 0.5, 0.5, 0.4336], ["N", 0.6667, 0.8333, 0.4336], ["N", 0.5, 0.0, 0.4336], ["N", 0.6667, 0.3333, 0.4336], ["N", 0.8333, 0.6667, 0.4336], ["N", 0.8333, 0.1667, 0.4336], ["Ga", 0.0, 0.5, 0.3904], ["Ga", 0.1667, 0.8333, 0.3904], ["Ga", 0.0, 0.0, 0.3904], ["Ga", 0.1667, 0.3333, 0.3904], ["Ga", 0.3333, 0.6667, 0.3904], ["Ga", 0.3333, 0.1667, 0.3904], ["Ga", 0.5, 0.5, 0.3904], ["Ga", 0.6667, 0.8333, 0.3904], ["Ga", 0.5, 0.0, 0.3904], ["Ga", 0.6667, 0.3333, 0.3904], ["Ga", 0.8333, 0.6667, 0.3904], ["Ga", 0.8333, 0.1667, 0.3904], ["N", 0.1667, 0.6667, 0.3762], ["N", 0.3333, 1.0, 0.3762], ["N", 0.1667, 0.1667, 0.3762], ["N", 0.3333, 0.5, 0.3762], ["N", 0.5, 0.8333, 0.3762], ["N", 0.5, 0.3333, 0.3762], ["N", 0.6667, 0.6667, 0.3762], ["N", 0.8333, 1.0, 0.3762], ["N", 0.6667, 0.1667, 0.3762], ["N", 0.8333, 0.5, 0.3762], ["N", 0.0, 0.8333, 0.3762], ["N", 1.0, 0.3333, 0.3762], ["H", 0.3333, 1.0, 0.3537], ["H", 0.1667, 0.1667, 0.3537], ["H", 0.3333, 0.5, 0.3537], ["H", 0.5, 0.8333, 0.3537], ["H", 0.6667, 0.6667, 0.3537], ["H", 0.6667, 0.1667, 0.3537], ["H", 0.8333, 0.5, 0.3537], ["H", 0.0, 0.8333, 0.3537], ["H", 1.0, 0.3333, 0.3537], ["Ga", 0.0019, 0.5019, 0.0], ["Ga", 0.1649, 0.8322, 0.0003], ["Ga", 0.0032, 0.0013, 0.0031], ["Ga", 0.1709, 0.336, 1.0], ["Ga", 0.3358, 0.6698, 0.9998], ["Ga", 0.3374, 0.1675, 0.0001], ["Ga", 0.504, 0.4975, 0.001], ["Ga", 0.6726, 0.8392, 0.9997], ["Ga", 0.5018, 0.9984, 0.0003], ["Ga", 0.6684, 0.332, 0.0017], ["Ga", 0.8343, 0.6686, 0.0011], ["Ga", 0.8355, 0.1687, 0.003], ["N", 0.1684, 0.6668, 0.0144], ["N", 0.3346, 0.9994, 0.0135], ["N", 0.1716, 0.1698, 0.0142], ["N", 0.3374, 0.502, 0.0134], ["N", 0.5047, 0.8347, 0.0141], ["N", 0.5025, 0.3321, 0.0152], ["N", 0.667, 0.6687, 0.0139], ["N", 0.8363, 0.0026, 0.0154], ["N", 0.6656, 0.1653, 0.0154], ["N", 0.8335, 0.5005, 0.014], ["N", 0.0012, 0.8332, 0.0157], ["N", 0.0047, 0.3366, 0.0144], ["Ga", 0.167, 0.6667, 0.0574], ["Ga", 0.3335, 0.9999, 0.0571], ["Ga", 0.1678, 0.1676, 0.0576], ["Ga", 0.3339, 0.5005, 0.0571], ["Ga", 0.5008, 0.8335, 0.0573], ["Ga", 0.5001, 0.333, 0.058], ["Ga", 0.6667, 0.6672, 0.0574], ["Ga", 0.8332, 0.9998, 0.0582], ["Ga", 0.6659, 0.1662, 0.0581], ["Ga", 0.8336, 0.5002, 0.0575], ["Ga", 0.0005, 0.833, 0.0582], ["Ga", 0.0012, 0.3343, 0.0576], ["N", 0.0, 0.5, 0.0715], ["N", 0.1667, 0.8333, 0.0715], ["N", 0.0, 0.0, 0.0715], ["N", 0.1667, 0.3333, 0.0715], ["N", 0.3333, 0.6667, 0.0715], ["N", 0.3333, 0.1667, 0.0715], ["N", 0.5, 0.5, 0.0715], ["N", 0.6667, 0.8333, 0.0715], ["N", 0.5, 0.0, 0.0715], ["N", 0.6667, 0.3333, 0.0715], ["N", 0.8333, 0.6667, 0.0715], ["N", 0.8333, 0.1667, 0.0715], ["Ga", 0.0, 0.5, 0.1148], ["Ga", 0.1667, 0.8333, 0.1148], ["Ga", 0.0, 0.0, 0.1148], ["Ga", 0.1667, 0.3333, 0.1148], ["Ga", 0.3333, 0.6667, 0.1148], ["Ga", 0.3333, 0.1667, 0.1148], ["Ga", 0.5, 0.5, 0.1148], ["Ga", 0.6667, 0.8333, 0.1148], ["Ga", 0.5, 0.0, 0.1148], ["Ga", 0.6667, 0.3333, 0.1148], ["Ga", 0.8333, 0.6667, 0.1148], ["Ga", 0.8333, 0.1667, 0.1148], ["N", 0.1667, 0.6667, 0.1289], ["N", 0.3333, 1.0, 0.1289], ["N", 0.1667, 0.1667, 0.1289], ["N", 0.3333, 0.5, 0.1289], ["N", 0.5, 0.8333, 0.1289], ["N", 0.5, 0.3333, 0.1289], ["N", 0.6667, 0.6667, 0.1289], ["N", 0.8333, 1.0, 0.1289], ["N", 0.6667, 0.1667, 0.1289], ["N", 0.8333, 0.5, 0.1289], ["N", 0.0, 0.8333, 0.1289], ["N", 1.0, 0.3333, 0.1289], ["Ga", 0.1667, 0.6667, 0.1721], ["Ga", 0.3333, 1.0, 0.1721], ["Ga", 0.1667, 0.1667, 0.1721], ["Ga", 0.3333, 0.5, 0.1721], ["Ga", 0.5, 0.8333, 0.1721], ["Ga", 0.5, 0.3333, 0.1721], ["Ga", 0.6667, 0.6667, 0.1721], ["Ga", 0.8333, 1.0, 0.1721], ["Ga", 0.6667, 0.1667, 0.1721], ["Ga", 0.8333, 0.5, 0.1721], ["Ga", 0.0, 0.8333, 0.1721], ["Ga", 1.0, 0.3333, 0.1721], ["N", 0.0, 0.5, 0.1863], ["N", 0.1667, 0.8333, 0.1863], ["N", 0.0, 0.0, 0.1863], ["N", 0.1667, 0.3333, 0.1863], ["N", 0.3333, 0.6667, 0.1863], ["N", 0.3333, 0.1667, 0.1863], ["N", 0.5, 0.5, 0.1863], ["N", 0.6667, 0.8333, 0.1863], ["N", 0.5, 0.0, 0.1863], ["N", 0.6667, 0.3333, 0.1863], ["N", 0.8333, 0.6667, 0.1863], ["N", 0.8333, 0.1667, 0.1863], ["Ga", 0.0, 0.5, 0.2295], ["Ga", 0.1667, 0.8333, 0.2295], ["Ga", 0.0, 0.0, 0.2295], ["Ga", 0.1667, 0.3333, 0.2295], ["Ga", 0.3333, 0.6667, 0.2295], ["Ga", 0.3333, 0.1667, 0.2295], ["Ga", 0.5, 0.5, 0.2295], ["Ga", 0.6667, 0.8333, 0.2295], ["Ga", 0.5, 0.0, 0.2295], ["Ga", 0.6667, 0.3333, 0.2295], ["Ga", 0.8333, 0.6667, 0.2295], ["Ga", 0.8333, 0.1667, 0.2295], ["N", 0.1667, 0.6667, 0.2437], ["N", 0.3333, 1.0, 0.2437], ["N", 0.1667, 0.1667, 0.2437], ["N", 0.3333, 0.5, 0.2437], ["N", 0.5, 0.8333, 0.2437], ["N", 0.5, 0.3333, 0.2437], ["N", 0.6667, 0.6667, 0.2437], ["N", 0.8333, 1.0, 0.2437], ["N", 0.6667, 0.1667, 0.2437], ["N", 0.8333, 0.5, 0.2437], ["N", 0.0, 0.8333, 0.2437], ["N", 1.0, 0.3333, 0.2437], ["H", 0.3333, 1.0, 0.2662], ["H", 0.1667, 0.1667, 0.2662], ["H", 0.3333, 0.5, 0.2662], ["H", 0.5, 0.8333, 0.2662], ["H", 0.6667, 0.6667, 0.2662], ["H", 0.6667, 0.1667, 0.2662], ["H", 0.8333, 0.5, 0.2662], ["H", 0.0, 0.8333, 0.2662], ["H", 1.0, 0.3333, 0.2662], ["O", 0.0323, 0.5303, 0.6616], ["O", 0.019, 0.1844, 0.849], ["Lu", 0.4706, 0.6437, 0.862], ["Lu", 0.1696, 0.3511, 0.8759], ["O", 0.5117, 0.3484, 0.8363], ["Lu", 0.3061, 0.8348, 0.8669], ["O", 0.99, 0.4985, 0.9593], ["O", 0.1811, 0.6694, 0.7089], ["Al", 0.6641, 0.1622, 0.9465], ["O", 0.6368, 0.7041, 0.9118], ["O", 0.3485, 0.1873, 0.9589], ["O", 0.1748, 0.8918, 0.7814], ["Lu", 0.657, 0.9156, 0.915], ["O", 0.4544, 0.8021, 0.8981], ["Al", 0.1409, 0.0282, 0.6807], ["O", 0.2874, 0.5122, 0.718], ["Al", 0.7581, 0.9067, 0.8369], ["O", 0.224, 0.1901, 0.8914], ["Lu", 0.3252, 0.8477, 0.9331], ["O", 0.6915, 0.7196, 0.7152], ["Lu", 0.0484, 0.2387, 0.7384], ["O", 0.5051, 0.4322, 0.7198], ["O", 0.7476, 0.2969, 0.8568], ["O", 0.6335, 0.8378, 0.658], ["O", 0.4642, 0.9754, 0.655], ["O", 0.7022, 0.1308, 0.911], ["O", 0.2301, 0.1064, 0.8355], ["Lu", 0.5317, 0.2994, 0.7494], ["O", 0.8533, 0.0558, 0.7238], ["O", 0.8454, 0.6933, 0.9606], ["O", 0.1099, 0.7665, 0.8456], ["O", 0.1659, 0.1724, 0.7111], ["Lu", 0.5099, 0.1303, 0.6871], ["O", 0.0023, 0.3919, 0.8913], ["Lu", 0.355, 0.0356, 0.8045], ["Lu", 0.5083, 0.841, 0.7967], ["Lu", 0.9927, 0.328, 0.9364], ["O", 0.849, 0.5324, 0.7103], ["O", 0.9947, 0.1623, 0.9095], ["O", 0.3594, 0.6736, 0.7676], ["Al", 0.1913, 0.5447, 0.6821], ["O", 0.1571, 0.8204, 0.96], ["Lu", 0.3846, 0.1565, 0.8721], ["O", 0.5202, 0.0275, 0.7796], ["O", 0.161, 0.3302, 0.785], ["O", 0.3875, 0.1147, 0.7226], ["Lu", 0.6718, 0.5718, 0.8088], ["Lu", 0.8055, 0.3375, 0.8122], ["O", 0.0021, 0.9934, 0.9624], ["Lu", 0.6711, 0.0575, 0.7445], ["Lu", 0.8119, 0.9957, 0.6798], ["Lu", 0.883, 0.4313, 0.7472], ["O", 0.6839, 0.2459, 0.7218], ["O", 0.3441, 0.5047, 0.8978], ["Al", 0.7725, 0.7033, 0.8917], ["Al", 0.859, 0.8471, 0.9464], ["O", 0.0173, 0.0499, 0.7676], ["O", 0.649, 0.8538, 0.7625], ["Lu", 0.9919, 0.6587, 0.9337], ["Lu", 0.3301, 0.3564, 0.688], ["O", 0.9193, 0.8532, 0.9087], ["Lu", 0.2023, 0.5314, 0.8048], ["Lu", 0.0007, 0.789, 0.8091], ["O", 0.3155, 0.9833, 0.9008], ["Lu", 0.6802, 0.5576, 0.688], ["Lu", 0.4461, 0.5943, 0.9352], ["Lu", 0.839, 0.8617, 0.7463], ["O", 0.6134, 0.7572, 0.8234], ["O", 0.998, 0.0211, 0.6605], ["O", 0.7145, 0.4005, 0.7781], ["Lu", 0.9936, 0.5613, 0.8646], ["O", 0.8398, 0.5482, 0.83], ["O", 0.9182, 0.9104, 0.8305], ["O", 0.1855, 0.3948, 0.6627], ["O", 0.8418, 0.5849, 0.8959], ["Lu", 0.8483, 0.3557, 0.6825], ["O", 0.3525, 0.7201, 0.8329], ["Al", 0.2209, 0.6079, 0.7408], ["O", 0.9945, 0.3725, 0.7152], ["O", 0.8195, 0.1864, 0.963], ["O", 0.5607, 0.9517, 0.7046], ["O", 0.3411, 0.6851, 0.662], ["O", 0.3134, 0.1687, 0.6637], ["O", 0.6542, 0.3284, 0.6626], ["O", 0.8679, 0.2382, 0.7728], ["O", 0.016, 0.434, 0.8295], ["O", 0.5257, 0.3191, 0.9055], ["O", 0.8521, 0.6774, 0.6598], ["O", 0.4347, 0.0235, 0.8453], ["Lu", 0.1936, 0.0334, 0.7462], ["O", 0.1599, 0.8896, 0.6608], ["Lu", 0.16, 0.1546, 0.9364], ["Lu", 0.3333, 0.3183, 0.8094], ["O", 0.5016, 0.4958, 0.6603], ["O", 0.4942, 0.4892, 0.7805], ["O", 0.8196, 0.1716, 0.6603], ["O", 0.5099, 0.4726, 0.96], ["O", 0.1668, 0.331, 0.9585], ["Lu", 0.0377, 0.0241, 0.8699], ["Al", 0.5074, 0.3243, 0.9436], ["Al", 0.489, 0.8479, 0.6725], ["O", 0.3547, 0.6899, 0.9596], ["O", 0.0485, 0.8976, 0.7124], ["O", 0.5195, 0.0031, 0.9585], ["O", 0.1496, 0.6901, 0.9025], ["O", 0.7615, 0.0584, 0.8232], ["O", 0.7675, 0.9448, 0.8751], ["Lu", 0.8366, 0.1794, 0.8723], ["O", 0.8258, 0.7175, 0.7796], ["O", 0.3065, 0.4596, 0.8389], ["Lu", 0.0282, 0.7154, 0.6887], ["O", 0.0843, 0.5507, 0.7671], ["Lu", 0.5036, 0.6142, 0.7432], ["Lu", 0.6661, 0.4241, 0.8698], ["Lu", 0.9702, 0.1494, 0.8027], ["O", 0.355, 0.1906, 0.777], ["O", 0.7104, 0.8592, 0.9587], ["O", 0.6671, 0.6207, 0.8603], ["O", 0.6424, 0.3019, 0.9598]]}, "structure_after_r2scan": {"lattice_angstrom": [[9.567, 5.524, 0.0], [-9.567, 5.524, 0.0], [0.0, 0.0, 45.264]], "sites_fractional": [["Ga", 0.0068, 0.5129, 0.6203], ["Ga", 0.1707, 0.851, 0.6214], ["Ga", 0.002, 0.0073, 0.6197], ["Ga", 0.1687, 0.3466, 0.6229], ["Ga", 0.3341, 0.6724, 0.6205], ["Ga", 0.3331, 0.1744, 0.6215], ["Ga", 0.5028, 0.5063, 0.62], ["Ga", 0.6615, 0.8342, 0.6175], ["Ga", 0.4967, 0.0029, 0.6156], ["Ga", 0.6646, 0.3376, 0.6206], ["Ga", 0.8391, 0.6757, 0.6197], ["Ga", 0.8316, 0.1717, 0.6198], ["N", 0.1708, 0.6804, 0.6068], ["N", 0.3327, 0.0112, 0.6047], ["N", 0.1681, 0.1784, 0.6072], ["N", 0.3353, 0.507, 0.6062], ["N", 0.4967, 0.8348, 0.6037], ["N", 0.4996, 0.3373, 0.606], ["N", 0.6697, 0.6713, 0.6054], ["N", 0.8326, 0.0044, 0.6062], ["N", 0.6667, 0.1721, 0.6053], ["N", 0.835, 0.504, 0.6066], ["N", 0.0027, 0.8425, 0.6051], ["N", 0.0012, 0.341, 0.607], ["Ga", 0.1677, 0.6692, 0.5632], ["Ga", 0.3319, 0.0014, 0.5622], ["Ga", 0.1676, 0.1691, 0.5635], ["Ga", 0.3334, 0.5006, 0.5631], ["Ga", 0.4989, 0.8325, 0.5615], ["Ga", 0.4996, 0.3331, 0.563], ["Ga", 0.6671, 0.6666, 0.5625], ["Ga", 0.8337, 0.0007, 0.5627], ["Ga", 0.6673, 0.1681, 0.5623], ["Ga", 0.8335, 0.5002, 0.5631], ["Ga", 0.0006, 0.8345, 0.5625], ["Ga", 0.001, 0.3346, 0.5633], ["N", 0.0, 0.5, 0.5484], ["N", 0.1667, 0.8333, 0.5484], ["N", 0.0, 0.0, 0.5484], ["N", 0.1667, 0.3333, 0.5484], ["N", 0.3333, 0.6667, 0.5484], ["N", 0.3333, 0.1667, 0.5484], ["N", 0.5, 0.5, 0.5484], ["N", 0.6667, 0.8333, 0.5484], ["N", 0.5, 0.0, 0.5484], ["N", 0.6667, 0.3333, 0.5484], ["N", 0.8333, 0.6667, 0.5484], ["N", 0.8333, 0.1667, 0.5484], ["Ga", 0.0, 0.5, 0.5051], ["Ga", 0.1667, 0.8333, 0.5051], ["Ga", 0.0, 0.0, 0.5051], ["Ga", 0.1667, 0.3333, 0.5051], ["Ga", 0.3333, 0.6667, 0.5051], ["Ga", 0.3333, 0.1667, 0.5051], ["Ga", 0.5, 0.5, 0.5051], ["Ga", 0.6667, 0.8333, 0.5051], ["Ga", 0.5, 0.0, 0.5051], ["Ga", 0.6667, 0.3333, 0.5051], ["Ga", 0.8333, 0.6667, 0.5051], ["Ga", 0.8333, 0.1667, 0.5051], ["N", 0.1667, 0.6667, 0.491], ["N", 0.3333, 1.0, 0.491], ["N", 0.1667, 0.1667, 0.491], ["N", 0.3333, 0.5, 0.491], ["N", 0.5, 0.8333, 0.491], ["N", 0.5, 0.3333, 0.491], ["N", 0.6667, 0.6667, 0.491], ["N", 0.8333, 1.0, 0.491], ["N", 0.6667, 0.1667, 0.491], ["N", 0.8333, 0.5, 0.491], ["N", 0.0, 0.8333, 0.491], ["N", 1.0, 0.3333, 0.491], ["Ga", 0.1667, 0.6667, 0.4477], ["Ga", 0.3333, 1.0, 0.4477], ["Ga", 0.1667, 0.1667, 0.4477], ["Ga", 0.3333, 0.5, 0.4477], ["Ga", 0.5, 0.8333, 0.4477], ["Ga", 0.5, 0.3333, 0.4477], ["Ga", 0.6667, 0.6667, 0.4477], ["Ga", 0.8333, 1.0, 0.4477], ["Ga", 0.6667, 0.1667, 0.4477], ["Ga", 0.8333, 0.5, 0.4477], ["Ga", 0.0, 0.8333, 0.4477], ["Ga", 1.0, 0.3333, 0.4477], ["N", 0.0, 0.5, 0.4336], ["N", 0.1667, 0.8333, 0.4336], ["N", 0.0, 0.0, 0.4336], ["N", 0.1667, 0.3333, 0.4336], ["N", 0.3333, 0.6667, 0.4336], ["N", 0.3333, 0.1667, 0.4336], ["N", 0.5, 0.5, 0.4336], ["N", 0.6667, 0.8333, 0.4336], ["N", 0.5, 0.0, 0.4336], ["N", 0.6667, 0.3333, 0.4336], ["N", 0.8333, 0.6667, 0.4336], ["N", 0.8333, 0.1667, 0.4336], ["Ga", 0.0, 0.5, 0.3904], ["Ga", 0.1667, 0.8333, 0.3904], ["Ga", 0.0, 0.0, 0.3904], ["Ga", 0.1667, 0.3333, 0.3904], ["Ga", 0.3333, 0.6667, 0.3904], ["Ga", 0.3333, 0.1667, 0.3904], ["Ga", 0.5, 0.5, 0.3904], ["Ga", 0.6667, 0.8333, 0.3904], ["Ga", 0.5, 0.0, 0.3904], ["Ga", 0.6667, 0.3333, 0.3904], ["Ga", 0.8333, 0.6667, 0.3904], ["Ga", 0.8333, 0.1667, 0.3904], ["N", 0.1667, 0.6667, 0.3762], ["N", 0.3333, 1.0, 0.3762], ["N", 0.1667, 0.1667, 0.3762], ["N", 0.3333, 0.5, 0.3762], ["N", 0.5, 0.8333, 0.3762], ["N", 0.5, 0.3333, 0.3762], ["N", 0.6667, 0.6667, 0.3762], ["N", 0.8333, 1.0, 0.3762], ["N", 0.6667, 0.1667, 0.3762], ["N", 0.8333, 0.5, 0.3762], ["N", 0.0, 0.8333, 0.3762], ["N", 1.0, 0.3333, 0.3762], ["H", 0.3333, 1.0, 0.3537], ["H", 0.1667, 0.1667, 0.3537], ["H", 0.3333, 0.5, 0.3537], ["H", 0.5, 0.8333, 0.3537], ["H", 0.6667, 0.6667, 0.3537], ["H", 0.6667, 0.1667, 0.3537], ["H", 0.8333, 0.5, 0.3537], ["H", 0.0, 0.8333, 0.3537], ["H", 1.0, 0.3333, 0.3537], ["Ga", 0.0002, 0.4979, 0.998], ["Ga", 0.1646, 0.828, 0.999], ["Ga", 0.9945, 0.9909, 0.0013], ["Ga", 0.1665, 0.3291, 0.9995], ["Ga", 0.3348, 0.6628, 0.999], ["Ga", 0.3358, 0.1638, 0.9998], ["Ga", 0.5022, 0.4935, 0.0002], ["Ga", 0.6685, 0.8331, 0.9988], ["Ga", 0.5019, 0.9955, 0.9994], ["Ga", 0.6668, 0.3289, 0.0014], ["Ga", 0.8334, 0.6635, 0.9995], ["Ga", 0.8336, 0.165, 0.0029], ["N", 0.1675, 0.6623, 0.0134], ["N", 0.3343, 0.9959, 0.0129], ["N", 0.1658, 0.1606, 0.0134], ["N", 0.3347, 0.4951, 0.0132], ["N", 0.5019, 0.8307, 0.0137], ["N", 0.5007, 0.3289, 0.0149], ["N", 0.6664, 0.6645, 0.0134], ["N", 0.8319, 0.997, 0.0149], ["N", 0.664, 0.1623, 0.0152], ["N", 0.8333, 0.4968, 0.0134], ["N", 0.0001, 0.8278, 0.0148], ["N", 0.0025, 0.3338, 0.0142], ["Ga", 0.1667, 0.6659, 0.0566], ["Ga", 0.3335, 0.9992, 0.0567], ["Ga", 0.1666, 0.1661, 0.057], ["Ga", 0.3335, 0.4996, 0.0568], ["Ga", 0.5005, 0.8332, 0.0569], ["Ga", 0.4999, 0.3329, 0.0577], ["Ga", 0.6669, 0.6668, 0.0568], ["Ga", 0.8327, 0.999, 0.0578], ["Ga", 0.6655, 0.1657, 0.0579], ["Ga", 0.834, 0.5001, 0.0569], ["Ga", 0.0003, 0.8323, 0.0574], ["Ga", 0.0011, 0.3346, 0.0572], ["N", 0.0, 0.5, 0.0715], ["N", 0.1667, 0.8333, 0.0715], ["N", 0.0, 0.0, 0.0715], ["N", 0.1667, 0.3333, 0.0715], ["N", 0.3333, 0.6667, 0.0715], ["N", 0.3333, 0.1667, 0.0715], ["N", 0.5, 0.5, 0.0715], ["N", 0.6667, 0.8333, 0.0715], ["N", 0.5, 0.0, 0.0715], ["N", 0.6667, 0.3333, 0.0715], ["N", 0.8333, 0.6667, 0.0715], ["N", 0.8333, 0.1667, 0.0715], ["Ga", 0.0, 0.5, 0.1148], ["Ga", 0.1667, 0.8333, 0.1148], ["Ga", 0.0, 0.0, 0.1148], ["Ga", 0.1667, 0.3333, 0.1148], ["Ga", 0.3333, 0.6667, 0.1148], ["Ga", 0.3333, 0.1667, 0.1148], ["Ga", 0.5, 0.5, 0.1148], ["Ga", 0.6667, 0.8333, 0.1148], ["Ga", 0.5, 0.0, 0.1148], ["Ga", 0.6667, 0.3333, 0.1148], ["Ga", 0.8333, 0.6667, 0.1148], ["Ga", 0.8333, 0.1667, 0.1148], ["N", 0.1667, 0.6667, 0.1289], ["N", 0.3333, 1.0, 0.1289], ["N", 0.1667, 0.1667, 0.1289], ["N", 0.3333, 0.5, 0.1289], ["N", 0.5, 0.8333, 0.1289], ["N", 0.5, 0.3333, 0.1289], ["N", 0.6667, 0.6667, 0.1289], ["N", 0.8333, 1.0, 0.1289], ["N", 0.6667, 0.1667, 0.1289], ["N", 0.8333, 0.5, 0.1289], ["N", 0.0, 0.8333, 0.1289], ["N", 1.0, 0.3333, 0.1289], ["Ga", 0.1667, 0.6667, 0.1721], ["Ga", 0.3333, 1.0, 0.1721], ["Ga", 0.1667, 0.1667, 0.1721], ["Ga", 0.3333, 0.5, 0.1721], ["Ga", 0.5, 0.8333, 0.1721], ["Ga", 0.5, 0.3333, 0.1721], ["Ga", 0.6667, 0.6667, 0.1721], ["Ga", 0.8333, 1.0, 0.1721], ["Ga", 0.6667, 0.1667, 0.1721], ["Ga", 0.8333, 0.5, 0.1721], ["Ga", 0.0, 0.8333, 0.1721], ["Ga", 1.0, 0.3333, 0.1721], ["N", 0.0, 0.5, 0.1863], ["N", 0.1667, 0.8333, 0.1863], ["N", 0.0, 0.0, 0.1863], ["N", 0.1667, 0.3333, 0.1863], ["N", 0.3333, 0.6667, 0.1863], ["N", 0.3333, 0.1667, 0.1863], ["N", 0.5, 0.5, 0.1863], ["N", 0.6667, 0.8333, 0.1863], ["N", 0.5, 0.0, 0.1863], ["N", 0.6667, 0.3333, 0.1863], ["N", 0.8333, 0.6667, 0.1863], ["N", 0.8333, 0.1667, 0.1863], ["Ga", 0.0, 0.5, 0.2295], ["Ga", 0.1667, 0.8333, 0.2295], ["Ga", 0.0, 0.0, 0.2295], ["Ga", 0.1667, 0.3333, 0.2295], ["Ga", 0.3333, 0.6667, 0.2295], ["Ga", 0.3333, 0.1667, 0.2295], ["Ga", 0.5, 0.5, 0.2295], ["Ga", 0.6667, 0.8333, 0.2295], ["Ga", 0.5, 0.0, 0.2295], ["Ga", 0.6667, 0.3333, 0.2295], ["Ga", 0.8333, 0.6667, 0.2295], ["Ga", 0.8333, 0.1667, 0.2295], ["N", 0.1667, 0.6667, 0.2437], ["N", 0.3333, 1.0, 0.2437], ["N", 0.1667, 0.1667, 0.2437], ["N", 0.3333, 0.5, 0.2437], ["N", 0.5, 0.8333, 0.2437], ["N", 0.5, 0.3333, 0.2437], ["N", 0.6667, 0.6667, 0.2437], ["N", 0.8333, 1.0, 0.2437], ["N", 0.6667, 0.1667, 0.2437], ["N", 0.8333, 0.5, 0.2437], ["N", 0.0, 0.8333, 0.2437], ["N", 1.0, 0.3333, 0.2437], ["H", 0.3333, 1.0, 0.2662], ["H", 0.1667, 0.1667, 0.2662], ["H", 0.3333, 0.5, 0.2662], ["H", 0.5, 0.8333, 0.2662], ["H", 0.6667, 0.6667, 0.2662], ["H", 0.6667, 0.1667, 0.2662], ["H", 0.8333, 0.5, 0.2662], ["H", 0.0, 0.8333, 0.2662], ["H", 1.0, 0.3333, 0.2662], ["O", 0.034, 0.5335, 0.6618], ["O", 0.0457, 0.1793, 0.8482], ["Lu", 0.4888, 0.645, 0.8609], ["Lu", 0.2001, 0.349, 0.8785], ["O", 0.5023, 0.3028, 0.8341], ["Lu", 0.3191, 0.8194, 0.8653], ["O", 0.9908, 0.4927, 0.957], ["O", 0.1913, 0.6817, 0.7092], ["Al", 0.6658, 0.1628, 0.9457], ["O", 0.704, 0.7362, 0.9105], ["O", 0.3465, 0.1841, 0.9586], ["O", 0.2098, 0.9147, 0.783], ["Lu", 0.6776, 0.9341, 0.9144], ["O", 0.4761, 0.7928, 0.8987], ["Al", 0.1483, 0.0365, 0.6814], ["O", 0.3036, 0.5296, 0.7185], ["Al", 0.7872, 0.9158, 0.8376], ["O", 0.2431, 0.1838, 0.8948], ["Lu", 0.3303, 0.829, 0.9329], ["O", 0.7134, 0.7442, 0.715], ["Lu", 0.0663, 0.255, 0.737], ["O", 0.5178, 0.4488, 0.7205], ["O", 0.7673, 0.3062, 0.8558], ["O", 0.6331, 0.8362, 0.6578], ["O", 0.4663, 0.9728, 0.6551], ["O", 0.7286, 0.1512, 0.9107], ["O", 0.223, 0.054, 0.8403], ["Lu", 0.548, 0.3094, 0.7476], ["O", 0.869, 0.0707, 0.7232], ["O", 0.8428, 0.6753, 0.9589], ["O", 0.1428, 0.6987, 0.835], ["O", 0.1784, 0.1808, 0.7106], ["Lu", 0.5149, 0.1311, 0.6868], ["O", 0.0281, 0.389, 0.8887], ["Lu", 0.3827, 0.0712, 0.8071], ["Lu", 0.5399, 0.8699, 0.7997], ["Lu", 0.9852, 0.3147, 0.9347], ["O", 0.8541, 0.5385, 0.7107], ["O", 0.0005, 0.1522, 0.9084], ["O", 0.3789, 0.6998, 0.7683], ["Al", 0.1871, 0.5412, 0.6844], ["O", 0.1634, 0.8163, 0.9586], ["Lu", 0.3962, 0.1399, 0.8745], ["O", 0.5739, 0.081, 0.7842], ["O", 0.1936, 0.3688, 0.7818], ["O", 0.3973, 0.1217, 0.7229], ["Lu", 0.713, 0.6094, 0.808], ["Lu", 0.7564, 0.2768, 0.8081], ["O", 0.9733, 0.9677, 0.9608], ["Lu", 0.6885, 0.0699, 0.7435], ["Lu", 0.8132, 0.9878, 0.6808], ["Lu", 0.9035, 0.4503, 0.7487], ["O", 0.6921, 0.2493, 0.7201], ["O", 0.3841, 0.5064, 0.898], ["Al", 0.8158, 0.7223, 0.8816], ["Al", 0.8401, 0.8157, 0.9409], ["O", 0.037, 0.0791, 0.7688], ["O", 0.6651, 0.8695, 0.7627], ["Lu", 0.9978, 0.6595, 0.9299], ["Lu", 0.3433, 0.3672, 0.6884], ["O", 0.9612, 0.8497, 0.9077], ["Lu", 0.2094, 0.5599, 0.8066], ["Lu", 0.0406, 0.7942, 0.812], ["O", 0.3445, 0.9705, 0.9004], ["Lu", 0.6921, 0.5725, 0.6891], ["Lu", 0.4918, 0.6224, 0.934], ["Lu", 0.8614, 0.8857, 0.7479], ["O", 0.6463, 0.7733, 0.8219], ["O", 0.0032, 0.0243, 0.6607], ["O", 0.7267, 0.4068, 0.7771], ["Lu", 0.9857, 0.5273, 0.8599], ["O", 0.8564, 0.562, 0.8286], ["O", 0.904, 0.8422, 0.8458], ["O", 0.1909, 0.3962, 0.6633], ["O", 0.8572, 0.584, 0.8902], ["Lu", 0.8513, 0.3553, 0.6833], ["O", 0.3929, 0.7286, 0.8324], ["Al", 0.2407, 0.6303, 0.7415], ["O", 0.0193, 0.3966, 0.7136], ["O", 0.8156, 0.1756, 0.963], ["O", 0.565, 0.9496, 0.705], ["O", 0.3404, 0.6827, 0.6624], ["O", 0.3209, 0.1743, 0.6636], ["O", 0.6594, 0.3266, 0.6619], ["O", 0.8773, 0.2503, 0.769], ["O", 0.9996, 0.3898, 0.8235], ["O", 0.538, 0.3119, 0.9053], ["O", 0.8597, 0.6844, 0.6596], ["O", 0.456, 0.0105, 0.8438], ["Lu", 0.2072, 0.0455, 0.7477], ["O", 0.1634, 0.8946, 0.6609], ["Lu", 0.1458, 0.1305, 0.9381], ["Lu", 0.3666, 0.3605, 0.8051], ["O", 0.5138, 0.5009, 0.6601], ["O", 0.5279, 0.5227, 0.781], ["O", 0.8221, 0.1681, 0.661], ["O", 0.5124, 0.471, 0.9591], ["O", 0.1467, 0.306, 0.9588], ["Lu", 0.0601, 0.0231, 0.8722], ["Al", 0.5052, 0.3199, 0.9428], ["Al", 0.4889, 0.8447, 0.6733], ["O", 0.3604, 0.6736, 0.9589], ["O", 0.0586, 0.9075, 0.7134], ["O", 0.5233, 0.9998, 0.9571], ["O", 0.1614, 0.6891, 0.9001], ["O", 0.7896, 0.0647, 0.821], ["O", 0.7772, 0.9594, 0.874], ["Lu", 0.8629, 0.1888, 0.8695], ["O", 0.8769, 0.7571, 0.7815], ["O", 0.3131, 0.4613, 0.8395], ["Lu", 0.0358, 0.7226, 0.6896], ["O", 0.1028, 0.5776, 0.7673], ["Lu", 0.5201, 0.639, 0.7434], ["Lu", 0.6659, 0.4179, 0.8681], ["Lu", 0.0042, 0.2072, 0.8028], ["O", 0.3683, 0.2124, 0.7758], ["O", 0.6871, 0.8301, 0.9575], ["O", 0.6616, 0.6049, 0.8587], ["O", 0.6395, 0.2973, 0.9599]]}, "definitions": "The barrier for holes is the channel's valence edge less the insulator's, and that for electrons is the insulator's conduction edge less the channel's. By our own rule, the glass's valence edge passes over one filled level for every 20 anions, which in oxides usually puts it 0.2 to 0.7 eV under the highest, and with nitrogen can put it further. Its conduction edge passes over up to as many empty levels that are spread over fewer than ten atoms.", "run_times": ["r²SCAN and HSE06 on the channel's crystal (4 atoms): 11 s on 16 vCPUs (Intel Xeon).", "melt, quench and vibrations of the glass with PET-MAD, 6 runs (100 atoms): 1,781 to 4,640 s each on 4 vCPUs (AMD EPYC).", "r²SCAN relaxation of the glass in the DFT code, 6 runs (100 atoms): 194 to 373 s each on 16 vCPUs (Intel Xeon).", "levels of the glass in the DFT code, once with HSE06 and twice with dielectric-dependent PBE0, 6 runs (100 atoms): 398 to 687 s each on 16 vCPUs (AMD EPYC, Intel Xeon).", "melt and quench of the insulator on the channel with PET-MAD, 10 runs (287 atoms): 598 to 5,746 s each on 16 vCPUs (AMD EPYC, Intel Xeon).", "r²SCAN relaxation of the stack in the DFT code, 10 runs (377 atoms): 467 to 1,659 s each on 16 vCPUs (AMD EPYC, Intel Xeon)."]}